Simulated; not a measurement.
{"formula": "Au2SbF8", "space_group": "C2/m", "property": "one free layer's structure and bands, and the energy to peel it off the crystal", "method": {"name": "r²SCAN+rVV10", "program": "dft", "known_error": "In our tests its exfoliation energies lay within the wide scatter of measurements for three crystals and 35% under the one measurement for a fourth, and of gapless layers only graphene has been compared, whose work function it put 0.3 eV too low."}, "notes": ["Energies are for each Å² that the layer has in the crystal.", "The layer's values leave out spin–orbit coupling.", "The shortest contact between the crystal's layers is F–F.", "The layer was relaxed with about 14 Å of vacuum between its images, keeping its symmetry, and wasn't tested for distortions or unstable vibrations.", "The space group and the ground state are the bulk crystal's, as are the sizes of the errors in the later notes, though their warnings about the method hold for the layer too."], "caution": "Some of these results are doubtful; see the notes after them.", "values": {"exfoliation_energy_meV_per_Å2": null, "exfoliation_energy_without_relaxing_the_layer_meV_per_Å2": 31.1, "layer_band_gap_eV": null, "layer_spacing_in_the_crystal_Å": 3.6, "shortest_contact_between_layers_Å": 2.68}, "structure": {"free_layer": {"layer_group_in_its_standard_setting": "c2/m11", "cell": {"a": 5.381, "b": 7.445, "gamma": 111.19}, "columns": ["element", "x", "y", "height_Å"], "atoms": [["Au", 0.7551, 0.5101, -0.014], ["Au", 0.2449, 0.4899, 0.014], ["Sb", 0.0, 0.0, 0.0], ["F", 0.1854, 0.8903, -1.111], ["F", 0.7049, 0.8903, -1.111], ["F", 0.6426, 0.2853, -1.089], ["F", 0.1202, 0.2405, -1.082], ["F", 0.8798, 0.7595, 1.082], ["F", 0.3574, 0.7147, 1.089], ["F", 0.2951, 0.1097, 1.111], ["F", 0.8146, 0.1097, 1.111]], "relaxed_in": "r²SCAN+rVV10"}, "bulk_crystal": {"cell": {"a": 9.064, "b": 5.347, "c": 6.452, "beta": 86.59}, "sites": [["Au", "4i", 0.2606, 0, 0.4704], ["Sb", "2a", 0, 0, 0], ["F", "4i", 0.0928, 0, 0.2677], ["F", "4i", 0.4046, 0, 0.675], ["F", "8j", 0.129, 0.2449, 0.8903]], "relaxed_in": "r²SCAN+rVV10", "starting_structure": "a calculated one from the Alexandria database"}}, "ground_state": {"method": "r²SCAN+rVV10", "program": "dft", "energy_above_hull_meV_per_atom": 72, "magnetic_order": "none"}, "notes_on_the_results": {"notes": ["As the free layer relaxes it breaks or forms bonds (Au–Sb goes from 3.96 to 3.40 Å), so it's no longer the crystal's layer. The state of the free layer is in doubt, since its cell was still changing at our limit on its steps. So the relaxed layer's figures are unreliable, and none is given as a value. Its structure is given as its runs left it.", "The layer changes its shape when it's freed, with atoms moving by up to 0.8 Å.", "The remaining notes are on the crystal's structure and ground state.", "The crystal's relaxation moved far from the starting structure.", "The ground state's Fermi level lies about 0.9 eV below a gap of about 1.0 eV, with 1 hole between them for every 11 atoms.", "In our runs, under 1% of the halogen-rich crystals that began from a measured structure were metals without moments. So the real crystal may distort, split its valences or take moments, and have a gap, though HSE06 seldom opened one in such a metal's own structure."]}, "run_times": {"this_property": ["r²SCAN+rVV10 single point, 16 runs (11 atoms): from 12 s (121 k-points, cell with vacuum) to 2.9 min (2,178 k-points) on 16 vCPUs, summing to 15 min.", "r²SCAN+rVV10 relaxation in a fixed cell, 11 runs (11 atoms, 121 k-points, cell with vacuum): from 18 s (5 steps) to 34 s (8 steps) on 16 vCPUs (AMD EPYC), summing to 4.4 min.", "r²SCAN+rVV10 single point with band energies (11 atoms, 121 k-points, bands at 146 k-points, cell with vacuum): 21 s on 16 vCPUs (AMD EPYC).", "Together these used 5.2 vCPU-hours."]}}